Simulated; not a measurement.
{"material": "amorphous SiO₂/largely crystalline HfO₂ with an oxide layer of Mg, at 10.9×10¹⁴ cations/cm²", "family": "thinner and thicker dipole layers between amorphous silica and largely crystalline hafnia", "design": {"dopant": "Mg", "codopant": null, "share": 50, "cations": 12}, "added_cations_1e14_per_cm2": {"Mg": 10.88}, "method": "Learned potentials made this structure. NEP89 quenched the two films, and PET-MAD relaxed them, and then, with every mass set to 25 u, melted the middle of the stack at 5000 K, held it at 3200 K for 4.5 ps, cooled it to 1400 K in 9 ps and then to 100 K, and relaxed it. r²SCAN in our DFT code at 500 eV (PAW, Γ point, dipole correction) then relaxed it for up to 12 steps, towards 0.12 eV/Å. Atoms tagged 0 stayed where the potentials put them, and those tagged 2 moved as one body. The undoped stacks' and crystalline oxides' values were calculated beforehand in our DFT code, with the same PAW files. A threshold shift is the vacuum step of a blank, which is the same stack with a layer of HfO₂, less this stack's. The blank's layer has as many cations as this one. What HSE06 adds to the blank is taken from a blank with eight. No cell was tested for whether bonds still join the silica to the hafnia.", "check_against_measurements": {"summary": "At these doses this method failed its check, on La, Al and Y. With 4 cations their shifts from the blank were 0.165 V off (root mean square), where predicting no shift gives 0.166, and with 12 they were 0.37 V off, against 0.29. From the stack with no layer, which wasn't the check's zero, they were 0.05 and 0.20 V off. At both doses the three came out in the measured order, and differences between them were 0.04 and 0.31 V off, against 0.26 and 0.47 for predicting none. The measured values were interpolated or scaled from other doses. The other elements, and the gap, thickness and energy, are unchecked.", "properties": {}}, "limits": "There is no silicon channel, gate metal or fixed charge, and the layer was put at the interface by hand. The potentials have no explicit long-range electrostatics. PET-MAD's energies favour large dipoles more than r²SCAN's do, so it probably exaggerates differences between layers. The slab's free faces can set its gap. The melt's height is fixed by an assumed volume for each oxide, which the added thickness mostly repeats.", "zero_of_the_shifts": "The blank only adds HfO₂ to HfO₂, which should shift nothing, yet its vacuum step lies 0.41 ± 0.05 V from that of the stack with no layer, for an unknown cause. So the zero of these shifts is unsure by about that much, and those from the blank were mostly more negative than the measured ones.", "cells": 128, "threshold_shift_V": {"mean": -0.498, "standard_error": 0.091}, "added_thickness_angstrom": {"mean": 2.233, "standard_error": 0.019}, "slab_gap_r2SCAN_plus_HSE06_opening_eV": {"mean": 4.799, "standard_error": 0.052}, "energy_per_cation_from_crystalline_oxide_eV": {"mean": 0.088, "standard_error": 0.02}, "single_cells_shifts_V": [-0.54, -0.03, 0.55, 1.0, -0.5, -0.97, -0.28, -1.38, 0.14, -0.17, 0.27, -1.39, -0.41, 1.28, 0.08, -1.75, -0.38, -1.01, -0.43, -0.82, -1.39, -1.28, -0.08, 1.85, -0.93, 0.38, -0.68, -1.04, -1.31, 1.92, -0.18, 0.8, -1.47, -0.74, -0.24, -0.45, -0.51, -1.89, -0.16, 0.62, 0.47, -0.99, 0.46, -2.33, 0.34, -1.02, -0.09, -0.64, 0.45, -0.75, -0.84, -0.45, -0.68, 0.57, 1.93, -1.55, -0.15, -1.2, 1.09, 0.82, -0.31, 0.12, -0.69, -0.43, -0.69, 0.71, -1.88, 0.35, 1.65, -0.5, 0.56, -2.46, -0.62, -2.12, 0.32, -1.1, -0.46, -0.06, -0.76, -0.94, -0.26, -2.21, 1.03, -0.9, -1.98, 0.27, 0.31, -1.36, 1.67, -1.85, -2.08, -2.1, -1.78, -0.94, -0.88, -0.86, 0.12, -1.79, -2.77, -1.63, 0.96, -0.22, -1.89, -2.85, 1.22, -1.54, 0.04, -0.23, -0.97, 1.34, -0.12, -0.67, -2.29, -0.13, -0.62, -0.2, 0.35, -1.48, 0.01, -1.03, -0.05, 0.75, -0.71, -2.86, -0.48, -1.31, -0.61, -0.81], "report": "Means over 128 cells, each ± its standard error. Learned potentials melted, quenched and relaxed them, and r²SCAN relaxed their middles further.\nThreshold shift from the blank: −0.50 ± 0.09 V. Single cells scatter by 1.03 V, with quartiles of −1.06, −0.50 and +0.12 V.\nThat is a dipole of −0.12 ± 0.02 D for each added cation, counted positive where the hafnia's side is positive.\nFrom the stack with no layer, the shift would be −0.09 ± 0.09 V. At this dose that zero came nearer the measurements, on the three elements that were compared.\nFormal ionic charges on the same atoms, with no electronic screening, would give −0.71 ± 0.32 V from the blank.\nIn 4 of the cells, HSE06 at fixed atoms moves the shift by +0.00 ± 0.02 V. That isn't included.\nMeasured with Mg alone, in other stacks: −0.2 V (Ritzenthaler et al., ICICDT 2015) and −0.5 V (Sato et al., VLSI Symposium 2008), both at unknown doses.\nMg: effective coordination number 4.2, with Mg–O bonds of 2.02 Å. Of its oxygens, 54% also bind Si and 57% Hf. Its depths have a standard deviation of 2.4 Å.\nAgainst the stack with no layer, Si–O–Si bridges change by −5.0 ± 0.2 a cell, and oxygens on just one Si by +10.1 ± 0.4. Against the blank, whose HfO₂ itself opens about two bridges, they change by −2.6 ± 0.2 and +5.3 ± 0.4.\nThickness added to the stack with no layer: +2.23 ± 0.02 Å. The melt was held 2.29 Å taller, by an assumed 21.0 Å³ for each added cation with its oxygen, so this thickness mostly repeats an input.\nGap of the whole slab: 4.80 ± 0.05 eV, against 5.10 in the blank. It is r²SCAN's mean of 3.76 eV, plus the 1.04 eV that HSE06 adds in 4 of the cells.\nIn r²SCAN the highest filled state lies 95% on O, with 30% in the two unmelted outer layers. In r²SCAN the lowest empty state lies 49% on O, 40% on Hf, 6% on Mg, 5% on Si, with 59% in the two unmelted outer layers. A state's shares are as our DFT code divides it among the atoms, and another division would give other shares.\nEnergy to take in a cation from MgO (space group 225, relaxed in r²SCAN in VASP): +0.09 ± 0.02 eV. It includes what the fast quench leaves in the glass.\nThe blank's layer has as many cations as this one. What HSE06 adds to the blank is taken from a blank with eight. No cell was tested for whether bonds still join the silica to the hafnia.\nr²SCAN's root mean square force on the melted atoms was 0.19 eV/Å before it relaxed them. The largest force left in a cell has a median of 0.10 eV/Å, and is at most 2.14.", "run_times": ["melt and quench of 2 cells with the learned potential PET-MAD, 64 runs (168 atoms): 2,048 to 5,435 s each on 4 vCPUs (AMD EPYC, Intel Xeon).", "r²SCAN relaxation in our DFT code, 128 runs (168 atoms): 111 to 1,016 s each on 16 vCPUs (AMD EPYC, Intel Xeon).", "HSE06 single point in our DFT code, 4 runs (168 atoms): 385 to 671 s each on 16 vCPUs (AMD EPYC, Intel Xeon)."]}